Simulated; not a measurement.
{"formula": "Ni9AlSn2", "space_group": "P4/mmm", "property": "magnetic moments under pressure", "method": {"name": "r²SCAN, from cells of slightly less and more volume with the shape and atoms relaxed, at 0 K", "program": "dft", "known_error": "In our tests of r²SCAN on three strongly magnetic metals, the net moment's fall with pressure was within 12% of the measured one in two of them, but three times too small in YFe₂, and in 29 crystals whose d ln m/d ln V was 1 or more, another meta-GGA found no magnetic order in half, and typically differed by a factor of two in the rest."}, "notes": ["The values leave out spin–orbit coupling."], "caution": "The crystal's structure or ground state is in some doubt; see the notes after the results.", "structure": {"cell": {"a": 3.648, "c": 10.846}, "sites": [["Ni", "1a", 0, 0, 0], ["Ni", "2e", 0, 0.5, 0.5], ["Ni", "2g", 0, 0, 0.3289], ["Ni", "4i", 0, 0.5, 0.1546], ["Al", "1c", 0.5, 0.5, 0], ["Sn", "2h", 0.5, 0.5, 0.3276]], "relaxed_in": "r²SCAN", "starting_structure": "a calculated one from the Alexandria database"}, "values": {"log_moment_slope_with_log_volume": 1.57, "hydrostatic_bulk_modulus_GPa": 190}, "ground_state": {"method": "r²SCAN", "program": "dft", "energy_above_hull_meV_per_atom": 11, "magnetic_order": "antiferromagnetic", "kind_of_order_is_decided_in_this_method": false}, "notes_on_the_results": {"notes": ["With 2% less and more volume (steps of 0.02 in ln V), and the shape and atoms relaxed, in the same magnetic order, the pressure changes by +3.99 and −3.62 GPa, which is a bulk modulus of 190 GPa. Each 1% of volume changes a by 0.32% and c by 0.35%.", "The integral of the spin density's size, which is 0.18 μB per atom, changes by −3.13% when squeezed and by +3.14% when stretched, so d ln m/d ln V is 1.57.", "The remaining notes are on the crystal's structure and ground state.", "The magnetic order is undecided, since the lowest states are too close to rank with confidence. DFT often gives a metal weak moments that the real one lacks, so this one's may not be real."]}, "run_times": {"this_property": ["r²SCAN relaxation in a fixed cell, 7 runs (24 atoms, 392 k-points, spin-polarised): from 51 s to 6.5 min (both of those: 3 steps) on 16 vCPUs, summing to 17 min."]}}